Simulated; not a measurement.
{"formula": "Y2O3", "space_group": "Ia-3", "property": "point defect", "of": {"defect": "As on O's site"}, "method": {"name": "HSE06 supercell at one k-point, with the atoms relaxed from where r²SCAN left them after a search in PBEsol, and corrected for its size, with r²SCAN's changes of energy in a larger supercell of 160 atoms", "program": "VASP 6.6.1, with our DFT code for the band gap and the permittivities, and pydefect 0.10.1 for the correction", "known_error": "This sort of defect wasn't checked systematically, but donors' levels deeper than 0.1 eV were 0.3 eV from measured ones on average, and anion vacancies' 0.5 eV; those tests had no larger supercell and no relaxation in the hybrid. This method failed a later check on impurities of many sorts, though it would have passed without the cases in Ge. It missed 11 of 52 measured levels, and we allowed at most a fifth. With each missed one put at a band edge, it was off by 17% of the gap on average, and a guess of mid-gap by 24%. That leaves out 54 more, which it hadn't settled or hadn't been run for. Of the 33 in hosts other than Ge it missed 2, and was off by 9%, against that guess's 24%."}, "notes": ["The remaining notes are on the crystal's structure and ground state.", "The gap in r²SCAN is typically 20 to 30% too narrow, by our tests."], "caution": "Some of these results are doubtful; see the notes after them.", "structure": {"cell": {"a": 10.61}, "sites": [["Y", "8a", 0, 0, 0], ["Y", "24d", 0.2826, 0, 0.25], ["O", "48e", 0.0983, 0.1408, 0.6299]], "relaxed_in": "r²SCAN", "starting_structure": "a measured one from the Crystallography Open Database"}, "values": {"host_band_gap_eV": 5.65, "stable_charges": [3, 1, -1], "further_charges_may_be_stable": true, "transition_levels": [{"charges": "+3/+1", "above_valence_band_eV": 2.1, "below_conduction_band_eV": 3.56}, {"charges": "+1/-1", "above_valence_band_eV": 3.45, "below_conduction_band_eV": 2.2}]}, "ground_state": {"method": "r²SCAN", "program": "our DFT code", "energy_above_hull_meV_per_atom": 0, "magnetic_order": "none"}, "notes_on_the_results": {"notes": ["Charges from +3 to −1 were calculated, in a supercell of 80 atoms whose images lie 10.6 Å apart. There, at one mean-value k-point, away from Γ, VASP relaxed 40 defect structures with PBEsol, and then, with r²SCAN, the best at each charge that the defect held. A relaxation stops, often at its first step in the second functional, once it is predicted to gain under 4 meV more in the first or 8 meV in the second, and that gain is counted. One that runs out of steps may have up to 50 meV left. The size correction (after Kumagai and Oba) uses a static permittivity of 12.8.", "VASP then relaxed the perfect cell and five of the defect's structures in HSE06, on the same lattice. The perfect cell's atoms moved by up to 0.01 Å, which gained 0.01 eV, and the defect's structures were given the same moves beforehand. The valence-band top is the perfect cell's highest level, moved by r²SCAN's step from its k-point to the true top, and the gap of 5.7 eV is HSE06's by our DFT code.", "With r²SCAN, VASP also relaxed the states that are stable or nearly so in a larger supercell, of 160 atoms whose images lie 15.0 Å apart, and corrected them likewise. That changed their energies by +0.10 eV at +3, +0.04 eV at +2, −0.03 eV at +1, −0.06 eV at 0 and −0.06 eV at −1. HSE06 wasn't run in that cell, and its energies at those charges are given the same changes.", "As the Fermi level rises through the gap, the defect's charge goes from +3 to +1, then −1. (+3/+1) lies 2.10 eV above the valence-band top and 3.56 eV below the conduction-band bottom. It takes more than one electron at once (negative U), and there the charge +2 lies 0.27 eV higher. (+1/−1) lies 3.45 eV above the valence-band top and 2.20 eV below the conduction-band bottom. It takes more than one electron at once, but there the charge 0 lies 0.08 eV higher, so near that a negative U isn't shown.", "Counting from the valence-band top, the study from r²SCAN's energies, in the same gap, has (+3/+1) at 2.02 eV; (+1/−1) at 3.41 eV.", "At a charge of −1, it has 4 Y at 2.53 to 2.91 Å and 2 O at 2.78 to 3.07 Å, where O had 4 Y at 2.25 to 2.33 Å and 1 O at 2.93 Å, and lies 0.7 Å off the site. At a charge of +1, it has 1 O at 1.90 Å, where O had 4 Y at 2.25 to 2.33 Å (of which 4 Y are now 2.63 to 3.76 Å away), and lies 1.4 Å off the site. At a charge of +3, it has 2 O at 1.84 Å, where O had 4 Y at 2.25 to 2.33 Å (of which 4 Y are now 2.82 to 4.67 Å away), and lies 2.2 Å off the site.", "The defect's own relaxation in HSE06 gained 0.03 eV at +3, 0.02 eV at +2, 0.02 eV at +1, 0.01 eV at 0 and 0.02 eV at −1.", "The following capture's numbers are only for information, and aren't settled, since one of its two states isn't counted as stable. At a charge of −1 the defect can capture a hole from the valence-band top, which frees 3.37 eV. The atoms then move, by 3.3 amu^½ Å in mass-weighted distance, and give 1.00 eV to phonons, so the emission peaks at 2.37 eV. Of that relaxation, 0.33 eV is the correction for the cell's size, mostly for the ions' polarisation beyond it. The motion and its forces are only those within the cell. By the forces that set off that motion, the phonons' mean energy is 52 meV, and so the Huang–Rhys factor is 19. That makes the band 0.54 eV wide at half its height in the cold, and 0.62 eV at 300 K. The two states' parabolas cross 1.4 eV up, which is the classical barrier to capture without light. Any error in HSE06's gap passes into these energies. This capture is at the level (0/−1), 3.37 eV above the valence-band top and 2.28 eV below the conduction-band bottom. That isn't among the levels above, since the state at a charge of 0 misses being stable by 0.08 eV where it comes nearest. In that state, with one unpaired electron and 64% of the atoms' spin on one As and one O, it has 1 O at 2.38 Å and 3 Y at 2.56 to 2.68 Å, where O had 4 Y at 2.25 to 2.33 Å (of which 1 Y is now 3.26 Å away), and lies 1.0 Å off the site.", "No charge more positive than +3 was calculated, though it may reach one, so a level may be missing. At a charge of +3 it has moved so far that it is really an interstitial beside a vacancy. Only the nearest neighbours are listed, so longer bonds may be left out.", "HSE06 often makes so wide a gap too narrow, by a few tenths of an eV or, in the widest, by over 2 eV, so levels may lie further from one edge or both than is given, and one just inside the true gap may be missed.", "The functionals r²SCAN, HSE06 and DD-RSH-CAM agree that this defect can turn positive (a donor level) or negative (an acceptor level), and that it is stable at a charge of +3, +1 and −1. A level counts here however deep it is, and needn't dope the crystal. Further charges may be stable in each. Of the levels that can be compared, (+3/+1) differs most: r²SCAN, HSE06 and DD-RSH-CAM put it 36%, 37% and 45% of the way up their gaps, and differ by 9% of the gap. These results aren't independent: each hybrid starts from r²SCAN's structures and spins and tries no other charge, and r²SCAN takes HSE06's band edges.", "The remaining notes are on the crystal's structure and ground state.", "Only estimates put some other structures of this formula higher, so one may still be lower. They rest partly on a stored DFT result in ABINIT's r²SCAN, shifted by a fit to the scale of our DFT code's r²SCAN, and partly on structures that a learned potential relaxed, and DFT didn't."]}, "run_times": {"this_property": ["Our DFT code, r²SCAN single point (40 atoms, 3×3×3 k-mesh): 11 s on 4 vCPUs (Intel Xeon 6975P-C).", "Our DFT code, HSE06 single point with band energies (40 atoms, 2×2×2 k-mesh, bands at 2 k-points): 1.7 min on 16 vCPUs (AMD EPYC).", "Our DFT code, r²SCAN single point with band energies (40 atoms, 32 k-points, bands at 4 k-points): 79 s on 4 vCPUs (AMD EPYC 7R43).", "Our DFT code, r²SCAN DFPT Γ-point phonons, permittivity and Born charges with their ground state (40 atoms, 3×3×3 k-mesh, further k-points of its own for the field's response): 6 s on one H100 GPU.", "pydefect, finite-size charge corrections, 50 runs: 2 to 3 s each on 4 vCPUs, summing to 1.7 min.", "Its runs, timed or not, include those on the perfect crystal, and the semilocal search for the defect's structures."]}}